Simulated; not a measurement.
{"formula": "Sr3SbAs", "space_group": "Pmmn", "property": "dielectric response", "method": {"name": "r²SCAN perturbation theory for the field, and r²SCAN+rVV10 finite displacements for the vibrations, at 0 K", "program": "dft", "known_error": "In our tests against measurements, in r²SCAN, electronic permittivities of main-group and closed-shell compounds were typically 4% too high (65 crystals)."}, "notes": ["In our tests on crystals that have gaps under 1.5 eV and no Pb or Bi, the electronic permittivity was up to 40% off.", "The indices and the reflectance, at normal incidence, hold well below the gap and above the vibrations, and the polarisability is by Clausius and Mossotti's relation. A single permittivity is a mean over directions, and the single index and the reflectance follow from the mean electronic permittivity. The principal indices are listed lowest first, and the birefringence is their spread.", "Tensors have x along a and y in the plane of a and b, and a Born tensor is that of the atom at its site's listed position, with a row for each direction of the field. An element's sites are numbered in the structure's order.", "The listed frequencies are harmonic, at Γ and transverse, with each degenerate set given once, and a negative one is imaginary. Stability away from Γ wasn't calculated.", "The values leave out spin–orbit coupling.", "The remaining notes are on the crystal's structure and ground state.", "Without spin–orbit coupling, a narrow gap in r²SCAN+rVV10 of a compound of Sb, Te, Hg or Tl can be too wide as well as too narrow."], "caution": "Some of these results are doubtful; see the notes after them.", "values": {"static_permittivity": null, "electronic_permittivity": 7.79, "ionic_permittivity": null, "refractive_index": 2.79, "principal_refractive_indices": [2.767, 2.778, 2.831], "birefringence": 0.064, "reflectance_below_the_gap": 0.223, "electronic_polarisability_Å3_per_formula_unit": 29.1, "static_permittivity_tensor": null, "electronic_permittivity_tensor": [[7.65, 0, 0], [0, 7.71, 0], [0, 0, 8.01]], "born_charges_e": [{"site": "Sr1", "mean": 1.86, "tensor": [[1.42, 0, 0], [0, 2.27, 0], [0, 0, 1.9]]}, {"site": "Sr2", "mean": 2.26, "tensor": [[2.49, 0, 0], [0, 2.02, 0.26], [0, 0.17, 2.26]]}, {"site": "Sb", "mean": -3.08, "tensor": [[-3.32, 0, 0], [0, -3.01, 0], [0, 0, -2.9]]}, {"site": "As", "mean": -3.29, "tensor": [[-3.07, 0, 0], [0, -3.31, 0], [0, 0, -3.5]]}], "infrared_active_frequencies_cm-1": [-21, 75, 80, 83, 91, 139, 148, 148, 148, 154, 170], "permittivity_that_each_adds": null, "other_optical_frequencies_cm-1": [34, 62, 69, 73, 83, 84, 93, 100, 112, 124, 128, 136, 141, 148, 150, 169], "highest_polar_longitudinal_frequency_cm-1": 189}, "structure": {"origin_choice": 2, "cell": {"a": 4.754, "b": 7.61, "c": 9.713}, "sites": [["Sr", "2a", 0.25, 0.25, 0.0696], ["Sr", "4e", 0.25, 0.0146, 0.6615], ["Sb", "2b", 0.25, 0.75, 0.1514], ["As", "2a", 0.25, 0.25, 0.393]], "relaxed_in": "r²SCAN+rVV10", "starting_structure": "a guess, made by putting other elements into another crystal's structure, and relaxing or resizing it with learned potentials"}, "ground_state": {"method": "r²SCAN+rVV10", "program": "dft", "energy_above_hull_meV_per_atom": 6, "magnetic_order": "none"}, "notes_on_the_results": {"notes": ["The least direct gap is only 1.20 eV in r²SCAN+rVV10, whose gaps are usually too narrow, so the electronic permittivity and the figures that grow with it may be too large. In our tests r²SCAN's ε∞ was 7% above measurement in GaAs, but 29% in Cu₂O, whose band edge has d states.", "The static permittivity is too unsure to count as a result. A vibration at Γ is imaginary, at 21i cm⁻¹, so in r²SCAN+rVV10 the crystal would distort, unless zero-point motion or heat holds it. The ions' response holds only at a minimum. Moving the atoms along the vibration at 21i cm⁻¹ would lower the space group to Pmn2_1. From the electrons and the real vibrations alone, the static permittivity would be 13.3 along a, 13.0 along b and 14.7 along c, with a mean of 13.7. That leaves out a polar vibration that came out imaginary or at zero, so a real crystal's value may be far higher for a field along that vibration's dipole.", "The lowest optical vibration's kinetic energy is 78% Sr and 21% Sb, and the highest one's 86% Sr.", "By site, the lowest vibration's kinetic energy is 69% Sr1 and 21% Sb.", "The structure's symmetry forbids piezoelectricity.", "The remaining notes are on the crystal's structure and ground state.", "Only estimates put some other structures of this formula higher, so one may still be lower. They rest partly on a stored DFT result in the DFT code's r²SCAN, shifted by a fit to the scale of the DFT code's r²SCAN+rVV10, and partly on a structure that a learned potential relaxed, and DFT didn't."]}, "run_times": {"this_property": ["r²SCAN+rVV10 finite-difference Γ-point phonons with their ground state, 2 runs (10 atoms): 2.1 min (72 k-points) and 2.5 min (280 k-points) on 16 vCPUs (Intel Xeon).", "r²SCAN DFPT permittivity and Born charges with their ground state (10 atoms, 72 k-points, 324-point k-mesh for the density and further k-points of its own for the field's response): 2.3 min on 16 vCPUs (Intel Xeon).", "Together these used 1.9 vCPU-hours."]}}